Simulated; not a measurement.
{"formula": "Li2HfO3", "space_group": "C2/c", "property": "point defect", "of": {"defect": "Li on Hf's site"}, "method": {"name": "r²SCAN supercell at one k-point, searched from several starting structures in PBEsol, relaxed in VASP, given its energies by single points in our DFT code, corrected for its size, and set against HSE06's band edges", "program": "VASP 6.6.1 for the supercells' structures, with our DFT code for their energies, our DFT code for the band edges and the permittivity, and pydefect 0.10.1 for the correction", "known_error": "This sort of defect wasn't checked systematically, but donors' levels deeper than 0.1 eV were 0.4 eV from measured ones on average, and anion vacancies' 0.6 eV, and localised holes were up to 0.8 eV too deep; formation energies were 0.5 eV off for Schottky and Frenkel pairs, nearly all in halides, and a like calculation of neutral oxygen vacancies was 0.8 eV off. All those tests but the oxygen vacancies' had VASP's energies for the supercells, and not our DFT code's. The cells weren't relaxed again in our DFT code, which would usually change the energies only slightly. A capture's relaxation and emission peak are more sensitive to that."}, "notes": ["Charges from +3 to −3 were calculated, in a supercell of 96 atoms whose images lie 10.7 Å apart. There, at one mean-value k-point, away from Γ, VASP relaxed 29 defect structures with PBEsol, and then, with r²SCAN, the best at each charge that the defect held. A relaxation stops, often at its first step in the second functional, once it is predicted to gain under 4 meV more in the first or 8 meV in the second, and that gain is counted. One that runs out of steps may have up to 50 meV left. The size correction (after Kumagai and Oba) uses a static permittivity of 19 to 47 by axis.", "This Li has no valence electron left to give once the defect's charge is −3, so at +1 the further holes are on the host's atoms. Only the nearest neighbours are listed, so longer bonds may be left out. HSE06 often makes so wide a gap too narrow, by a few tenths of an eV or, in the widest, by over 2 eV, so levels may lie further from one edge or both than is given, and one just inside the true gap may be missed. The edges' error also passes into the formation energies of charged states, and of those with a shallow or localised carrier.", "The remaining notes are on the crystal's structure and ground state.", "The gap in r²SCAN is typically 20 to 30% too narrow, by our tests."], "caution": "Some of these results are doubtful; see the notes after them.", "values": {"host_band_gap_eV": 6.02, "stable_charges": null, "transition_levels": [{"charges": "-1/-2", "above_valence_band_eV": null, "below_conduction_band_eV": null}, {"charges": "-2/-3", "above_valence_band_eV": 1.93, "below_conduction_band_eV": 4.09, "kind": "hole localised at the defect"}], "formation_energy_with_fermi_level_at_valence_band_top_eV": {"-1": null, "-2": 6.44, "-3": 8.37}, "formation_energy_with_fermi_level_in_mid_gap_eV": -0.65, "growth_for_these_energies": {"favours_the_defect": "most", "chemical_potentials_from_elements_at_0_K_eV": {"Li": -2.56, "Hf": -9.62}, "in_equilibrium_with": ["O₂ gas at 1000 K and 1 bar", "solid Li₆Hf₂O₇ from the Materials Project"]}, "opposite_growth": {"chemical_potentials_from_elements_at_0_K_eV": {"Li": -0.48, "Hf": -0.06}, "in_equilibrium_with": ["solid HfO₂ from the Materials Project", "solid Hf₆O (structure by analogy)"], "adds_to_formation_energy_eV": 7.49}, "unpaired_electrons": {"-2": 1, "-3": 0}, "capture_of_a_carrier": {"charge_before": -2, "captures": "electron", "zero_phonon_line_eV": 4.09, "relaxation_energy_eV": 1.52, "mean_phonon_energy_meV": 58, "huang_rhys_factor": 26.5, "classical_barrier_to_nonradiative_capture_eV": 1.08, "emission_peak_if_radiative_eV": 2.57, "emission_width_at_300_K_eV": 0.78}}, "structure": {"cell": {"a": 5.363, "b": 8.967, "c": 5.359, "beta": 112.29}, "sites": [["Li", "4e", 0, 0.2407, 0.25], ["Li", "4e", 0, 0.9249, 0.25], ["Hf", "4e", 0, 0.5913, 0.25], ["O", "4c", 0.25, 0.25, 0], ["O", "8f", 0.2298, 0.4243, 0.5135]], "relaxed_in": "r²SCAN", "starting_structure": "a calculated one from the Materials Cloud three-dimensional crystals database, as copied in the data set Massive Atomic Diversity"}, "ground_state": {"method": "r²SCAN", "program": "our DFT code", "energy_above_hull_meV_per_atom": 0, "magnetic_order": "none"}, "notes_on_the_results": {"notes": ["Aligned by the mean electrostatic potential, HSE06's valence-band top lies 0.75 eV below r²SCAN's, and its conduction-band bottom 0.30 eV above r²SCAN's, whose gap is 4.97 eV with the supercell's settings. These values leave out spin–orbit coupling, which narrows the ground state's gap by 0.02 eV. Unless it is said below, a deep level stays put while those edges move, so its depth changes by that edge's shift.", "The formation energies and levels are from single points in our DFT code with r²SCAN, at the same k-point, on the structures that VASP relaxed: the perfect cell's and the defect's at charges of +3, +2, +1, 0, −1, −2 and −3, and also as the trapped hole distorts it. The elements' energies are our DFT code's too, as the chemical potentials are. The structures, the spins, the orbitals that decide which states count and the relaxation that follows a capture are VASP's. So are r²SCAN's own gap and band edges above, and the energy by which the perfect crystal traps a carrier, which therefore compares only roughly with the energies here.", "The level (−1/−2) isn't given: a further hole may well be held like the one before it, but this method can't show how deeply. At the level (−2/−3) the hole is localised on a single O (one with 1 Hf and 5 Li neighbours). Its energy is taken from the orbital that it empties, in the distorted cell with that orbital filled, since r²SCAN would spread it out, and moves with the valence-band top from r²SCAN to HSE06.", "At a charge of −3, it has 6 O at 2.08 to 2.26 Å, where Hf had 6 O at 2.06 to 2.11 Å. At a charge of +1, it has 4 O at 1.84 to 1.92 Å, where Hf had 6 O at 2.06 to 2.11 Å (of which 2 O are now 2.33 to 2.44 Å away), and lies 0.7 Å off the site, and one O atom has moved 1.8 Å off its site, and two O have formed a bond of 1.48 Å. At a charge of +2, with one unpaired electron and 38% of the atoms' spin on one O, it has 5 O at 1.83 to 2.15 Å, where Hf had 6 O at 2.06 to 2.11 Å (of which 1 O is now 2.47 Å away), and lies 0.7 Å off the site, and one O atom has moved 1.8 Å off its site, and two O have formed a bond of 1.43 Å. At a charge of −2 the defect has the localised hole. 77% of its orbital is on one O, with 9% on another O nearby. The first O's 5 bonds to Li, of 1.97 to 2.20 Å, lengthen by between 0.05 and 0.59 Å, and its bond to Hf, of 1.99 Å, lengthens by 0.16 Å.", "At a charge of −2 the defect can capture an electron from the conduction-band bottom, which frees 4.09 eV. The atoms then move, by 2.8 amu^½ Å in mass-weighted distance, and give 1.52 eV to phonons, so the emission peaks at 2.57 eV. Of that relaxation, 0.41 eV is the correction for the cell's size, mostly for the ions' polarisation beyond it. The motion and its forces are only those within the cell. By the forces that set off that motion, the phonons' mean energy is 58 meV, and so the Huang–Rhys factor is 26. That makes the band 0.70 eV wide at half its height in the cold, and 0.78 eV at 300 K. The two states' parabolas cross 1.1 eV up, which is the classical barrier to capture without light. Any error in HSE06's gap passes into these energies. Stiff modes rule the phonons' mean energy, so the Huang–Rhys factor is a lower bound. The electron is taken from its band's edge, though by this method it first traps itself in this crystal, by 0.32 eV, which would lower the zero-phonon line by as much. In our tests in GaN, this method's emission peaks were 0.15 to 0.9 eV too low.", "These further numbers aren't settled. States at a charge of +3 and −1 aren't counted, since this method can't put a further, loosely held hole on the same footing as the trapped first one. If they are counted, then by r²SCAN's own states, at +3, +2, +1, 0, −1, −2 and −3, without the trapped one, (+3/+2) lies 0.21 eV above the valence-band top, the metastable (−1/−2) lies 1.26 eV above the valence-band top and (0/−2) lies 1.28 eV above the valence-band top.", "By this method a hole also traps itself in the perfect crystal, by 0.77 eV, so no more than the rest of its depth binds it to the defect. Whether a charge more positive than −1 is stable isn't known, since that turns on an energy that this method can't give.", "These numbers aren't settled, and are only for information. The charges that came out stable are +2, +1, −2 and −3. With the Fermi level at the valence-band top, the formation energy came out at 2.75 eV at a charge of +2, 3.44 eV at +1, 4.47 eV at 0 and 6.33 eV or less at −1. A bound isn't a run's energy, but that of the next charge with a weakly bound carrier added. Counted from the valence-band top, the runs put the level (+2/+1) at 0.69 eV and the level (+1/−2) at 1.00 eV.", "O₂ is taken as no richer than at 1000 K and 1 bar, and all else is at 0 K. With the Fermi level less than 3.23 eV below the conduction-band bottom its energy is below zero, so it would form until it had pushed the Fermi level back."]}, "run_times": {"this_property": ["Our DFT code, r²SCAN single point, 10 runs: from 6 s (12 atoms, 84 k-points) to 2.4 min (96 atoms, 1 k-point, spin-polarised, charged cell) on 4 vCPUs (Intel Xeon), summing to 15 min.", "Our DFT code, HSE06 single point with band energies (12 atoms, 60 k-points, bands at 3 k-points): 42 s on 16 vCPUs (Intel Xeon).", "Our DFT code, r²SCAN single point with band energies (12 atoms, 180 k-points, bands at 4 k-points): 26 s on 4 vCPUs (Intel Xeon 6975P-C).", "Our DFT code, r²SCAN DFPT Γ-point phonons, permittivity and Born charges with their ground state (12 atoms, 84 k-points, further k-points of its own for the field's response): 33 s on 4 vCPUs (AMD EPYC 9R45).", "pydefect, finite-size charge corrections, 40 runs: 2 to 6 s each on 4 vCPUs, summing to 2.0 min.", "Our DFT code, r²SCAN single point with band energies (12 atoms, 180 k-points, bands at 18 k-points): 27 s on 4 vCPUs (Intel Xeon).", "Its runs, timed or not, include those on the perfect crystal, and any on an element, but not those behind its hull of competing phases."]}}